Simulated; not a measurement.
{"material": "amorphous SiO₂/largely crystalline HfO₂ with an oxide layer of 75% Y and 25% Lu", "family": "dipole layers between amorphous silica and largely crystalline hafnia", "design": {"dopant": "Y", "codopant": "Lu", "share": 25}, "added_cations_1e14_per_cm2": {"Lu": 1.81, "Y": 5.44}, "method": "Learned potentials made this structure. NEP89 quenched the two films, and PET-MAD relaxed them, and then, with every mass set to 25 u, melted the middle of the stack at 5000 K, held it at 3200 K for 4.5 ps, cooled it to 1400 K in 9 ps and then to 100 K, and relaxed it. r²SCAN at 500 eV (PAW, Γ point, dipole correction) then relaxed it for up to 12 steps, towards 0.12 eV/Å. Atoms tagged 0 stayed where the potentials put them, and those tagged 2 moved as one body. The undoped stacks' and crystalline oxides' values were calculated beforehand in the DFT code, with the same PAW files. A threshold shift is the vacuum step of a blank, which is the same stack with a layer of HfO₂, less this stack's.", "check_against_measurements": "This method missed its check: for six elements, differences between mean shifts were 0.32 V off, where 0.25 was allowed and predicting no change gives 0.44. That supports a large change's direction, and not its size. The other quantities are unchecked. No measured shift was compared for Lu. Measured with Y alone, in other stacks: −0.14 V for 0.1 nm of its oxide, and −0.22 V for 0.7 nm (Zheng et al., IEEE Transactions on Electron Devices, 2022).", "limits": "There is no silicon channel, gate metal or fixed charge, and the layer was put at the interface by hand. The potentials have no explicit long-range electrostatics. PET-MAD's energies favour large dipoles more than r²SCAN's do, so it probably exaggerates differences between layers. The slab's free faces can set its gap. The melt's height is fixed by an assumed volume for each oxide, which the added thickness mostly repeats.", "note": "This is one small glass. Its step scatters from glass to glass by 0.6 to 1.2 V, depending on the layer, so only the mean of many is a prediction. A state's shares are as the DFT code divides it among the atoms, and another division would give other shares.", "zero_of_the_shifts": "The blank only adds HfO₂ to HfO₂, which should shift nothing, yet its vacuum step lies 0.26 ± 0.05 V from that of the stack with no layer, for an unknown cause. So the zero of these shifts is unsure by about that much, and those from the blank were mostly more negative than the measured ones.", "threshold_shift_of_all_cells_V": {"mean": -0.288, "standard_error": 0.077, "cells": 128, "mean_from_the_stack_with_no_layer": -0.024}, "r2SCAN": {"vacuum_step_hafnia_less_silica_eV": -2.41, "slab_gap_eV": 3.737, "highest_filled_state_shares": {"O": 0.94, "Si": 0.03, "Hf": 0.0, "Y": 0.02, "Lu": 0.01}, "lowest_empty_state_shares": {"O": 0.39, "Si": 0.0, "Hf": 0.6, "Y": 0.0, "Lu": 0.0}, "threshold_shift_V": 1.021, "largest_force_left_eV_per_angstrom": 0.096, "dopants": {"Lu": {"effective_coordination_number": 5.08, "oxygen_bond_angstrom": 2.204, "share_of_its_oxygens_on_Si": 0.17, "share_of_its_oxygens_on_Hf": 0.67}, "Y": {"effective_coordination_number": 5.0, "oxygen_bond_angstrom": 2.219, "share_of_its_oxygens_on_Si": 0.52, "share_of_its_oxygens_on_Hf": 0.56}}, "Si_O_Si_bridges": 40, "oxygens_on_one_Si": 16, "O_O_bonds": 0}, "structure_from_the_learned_potentials": {"cell_angstrom": [10.5, 10.5, 29.0], "elements": "O O O Si O O Si Si O O O O O O Si O O Si Si O O O Si O O Si Si Si Si O O O Si Si O O O O O O O O O Si O Si O O O O O O Si Si Si O Si O Si O Si O O Si O Si Si O O O O O O O Hf O O O Hf O O O Hf O O O O Hf Hf Hf O Hf Hf Hf O Hf Hf O Hf O Hf Hf O O O Hf Hf O O O O O Hf O O O Hf O O O Hf Hf O Hf O Hf Hf O O O O O O O O O Hf O O O O O O O Y O Lu O Y O O Lu O Y Y O Y O O O O Y O O", "tags": "00101011101100111000011000001111010101111000110011001100011111110000110021212221121112122211212111211121221221111212221222212111111222112222121211111111111111111111", "positions_angstrom": [[1.993, 1.491, 8.769], [4.124, 2.274, 7.372], [2.268, 10.073, 11.464], [9.264, 4.665, 5.848], [8.596, 8.889, 10.381], [5.684, 2.677, 5.341], [4.68, 9.812, 9.404], [3.353, 3.601, 11.221], [7.996, 0.831, 10.046], [8.797, 4.752, 7.402], [9.13, 1.106, 13.532], [0.832, 5.914, 9.854], [2.145, 7.383, 7.832], [10.11, 0.345, 8.524], [8.454, 8.688, 12.002], [2.266, 7.326, 11.638], [3.424, 3.578, 9.612], [0.971, 0.713, 7.762], [4.201, 2.12, 5.766], [4.209, 0.537, 5.404], [8.827, 8.846, 5.858], [2.827, 2.166, 11.784], [7.636, 9.859, 9.47], [0.707, 1.694, 6.479], [6.186, 9.282, 5.837], [2.077, 8.446, 6.6], [9.853, 7.606, 6.167], [4.667, 9.713, 6.225], [3.39, 2.438, 16.595], [6.868, 5.131, 13.606], [5.586, 7.536, 13.651], [6.98, 4.451, 9.521], [0.854, 7.152, 8.797], [9.463, 1.442, 9.711], [7.365, 2.613, 7.471], [7.972, 6.901, 14.892], [4.688, 10.034, 7.814], [4.294, 0.664, 10.211], [3.656, 8.638, 9.831], [0.966, 8.474, 9.773], [4.426, 0.289, 12.853], [10.065, 7.369, 7.794], [2.804, 2.816, 5.193], [7.881, 3.848, 8.389], [6.158, 9.346, 9.83], [0.062, 1.459, 12.739], [1.689, 9.894, 7.204], [1.978, 3.761, 7.47], [0.264, 5.926, 12.644], [7.762, 7.204, 12.193], [3.549, 8.567, 5.924], [7.71, 10.076, 7.861], [3.481, 0.669, 11.654], [1.314, 6.017, 11.428], [2.926, 2.761, 8.339], [8.186, 3.61, 5.175], [1.425, 3.113, 6.085], [9.769, 8.69, 12.917], [7.53, 0.8, 13.337], [2.304, 1.263, 16.972], [6.964, 6.776, 13.542], [10.339, 1.365, 11.124], [4.705, 4.087, 11.85], [2.282, 8.667, 10.702], [9.304, 6.249, 5.431], [7.235, 2.443, 5.849], [7.643, 9.903, 6.25], [7.726, 0.898, 5.559], [9.171, 2.961, 9.233], [2.204, 4.667, 11.754], [0.268, 4.088, 5.514], [0.856, 7.983, 5.616], [8.276, 4.868, 23.773], [5.279, 8.316, 16.296], [1.731, 3.115, 23.397], [6.735, 4.935, 19.999], [8.273, 1.368, 23.768], [0.26, 10.116, 22.011], [9.646, 8.365, 22.298], [4.18, 1.313, 20.164], [6.937, 0.538, 14.878], [0.258, 3.117, 22.01], [7.126, 5.11, 15.787], [2.709, 3.382, 15.519], [6.524, 2.882, 18.342], [2.983, 10.123, 21.814], [4.285, 8.45, 20.208], [1.732, 10.116, 23.399], [1.732, 6.614, 23.393], [6.983, 6.615, 23.401], [7.298, 5.671, 17.74], [2.864, 2.909, 19.733], [4.398, 8.368, 22.295], [2.961, 10.176, 19.754], [3.026, 8.368, 23.765], [1.472, 0.052, 15.49], [8.095, 6.51, 19.581], [7.519, 3.126, 15.726], [6.979, 3.115, 23.398], [9.7, 10.023, 18.331], [8.082, 3.33, 19.623], [6.576, 1.571, 16.716], [0.583, 1.367, 23.825], [5.316, 4.873, 16.327], [3.026, 4.865, 23.763], [9.646, 1.366, 22.298], [8.204, 9.957, 19.62], [5.835, 8.37, 23.825], [5.508, 3.115, 22.007], [1.639, 1.158, 19.781], [8.921, 1.422, 20.03], [10.217, 4.752, 15.519], [5.414, 8.714, 18.146], [2.985, 6.617, 21.809], [6.991, 8.235, 19.402], [5.51, 6.618, 22.011], [4.393, 1.365, 22.297], [0.585, 4.869, 23.823], [9.387, 4.906, 20.091], [8.234, 10.116, 21.814], [6.981, 10.116, 23.397], [9.644, 4.866, 22.298], [8.276, 8.366, 23.771], [5.406, 4.766, 18.36], [0.585, 8.363, 23.824], [3.067, 6.848, 19.678], [0.282, 8.305, 18.416], [4.558, 6.717, 18.311], [1.683, 8.519, 19.856], [0.861, 8.815, 16.463], [3.848, 4.853, 20.043], [8.233, 6.616, 21.815], [0.26, 6.615, 22.003], [5.834, 4.866, 23.822], [9.226, 3.248, 17.955], [3.067, 9.426, 15.068], [4.397, 4.866, 22.293], [5.832, 1.365, 23.824], [2.979, 3.112, 21.81], [3.025, 1.368, 23.773], [3.863, 3.248, 17.968], [8.23, 3.12, 21.813], [1.772, 6.654, 18.105], [5.512, 10.117, 22.005], [10.245, 7.172, 14.369], [7.386, 9.823, 12.625], [2.986, 7.703, 16.283], [4.742, 1.622, 16.157], [1.659, 4.549, 14.089], [6.743, 10.48, 18.092], [9.526, 6.83, 18.082], [9.51, 2.762, 15.102], [3.53, 9.417, 17.985], [6.737, 3.962, 11.667], [0.144, 4.989, 17.697], [6.966, 2.078, 12.595], [5.171, 9.502, 14.345], [9.403, 8.309, 20.179], [1.289, 3.542, 18.776], [1.103, 0.57, 13.61], [1.817, 6.535, 14.982], [0.129, 1.602, 18.267], [10.34, 1.2, 16.138], [0.23, 2.984, 13.304]]}, "structure_after_r2SCAN": {"cell_angstrom": [10.5, 10.5, 29.0], "elements": "O O O Si O O Si Si O O O O O O Si O O Si Si O O O Si O O Si Si Si Si O O O Si Si O O O O O O O O O Si O Si O O O O O O Si Si Si O Si O Si O Si O O Si O Si Si O O O O O O O Hf O O O Hf O O O Hf O O O O Hf Hf Hf O Hf Hf Hf O Hf Hf O Hf O Hf Hf O O O Hf Hf O O O O O Hf O O O Hf O O O Hf Hf O Hf O Hf Hf O O O O O O O O O Hf O O O O O O O Y O Lu O Y O O Lu O Y Y O Y O O O O Y O O", "tags": "00101011101100111000011000001111010101111000110011001100011111110000110021212221121112122211212111211121221221111212221222212111111222112222121211111111111111111111", "positions_angstrom": [[1.993, 1.491, 8.769], [4.124, 2.274, 7.372], [2.297, 9.989, 11.488], [9.264, 4.665, 5.848], [8.63, 8.877, 10.299], [5.684, 2.677, 5.341], [4.68, 9.78, 9.391], [3.306, 3.539, 11.198], [7.964, 0.822, 10.027], [8.797, 4.752, 7.402], [9.099, 0.952, 13.444], [0.812, 5.882, 9.803], [2.145, 7.383, 7.832], [10.11, 0.345, 8.524], [8.462, 8.627, 11.898], [2.277, 7.246, 11.599], [3.456, 3.579, 9.599], [0.971, 0.713, 7.762], [4.201, 2.12, 5.766], [4.209, 0.537, 5.404], [8.827, 8.846, 5.858], [2.716, 2.112, 11.698], [7.622, 9.845, 9.449], [0.707, 1.694, 6.479], [6.186, 9.282, 5.837], [2.077, 8.446, 6.6], [9.853, 7.606, 6.167], [4.667, 9.713, 6.225], [3.224, 2.278, 16.405], [6.792, 5.077, 13.379], [5.493, 7.447, 13.378], [6.915, 4.449, 9.467], [0.854, 7.152, 8.797], [9.428, 1.43, 9.665], [7.365, 2.613, 7.471], [7.814, 6.845, 14.716], [4.688, 10.034, 7.814], [4.275, 0.634, 10.188], [3.67, 8.594, 9.818], [0.968, 8.453, 9.788], [4.421, 0.365, 12.816], [10.065, 7.369, 7.794], [2.804, 2.816, 5.193], [7.881, 3.848, 8.389], [6.156, 9.322, 9.834], [-0.009, 1.417, 12.642], [1.689, 9.894, 7.204], [1.978, 3.761, 7.47], [0.202, 5.888, 12.544], [7.774, 7.143, 12.031], [3.549, 8.567, 5.924], [7.71, 10.076, 7.861], [3.446, 0.648, 11.614], [1.285, 5.972, 11.367], [2.926, 2.761, 8.339], [8.186, 3.61, 5.175], [1.425, 3.113, 6.085], [9.748, 8.633, 12.846], [7.5, 0.685, 13.227], [2.196, 1.095, 16.911], [6.894, 6.722, 13.316], [10.325, 1.318, 11.042], [4.641, 3.932, 11.919], [2.303, 8.605, 10.692], [9.304, 6.249, 5.431], [7.235, 2.443, 5.849], [7.643, 9.903, 6.25], [7.726, 0.898, 5.559], [9.128, 2.969, 9.259], [2.162, 4.616, 11.695], [0.268, 4.088, 5.514], [0.856, 7.983, 5.616], [8.037, 4.804, 23.484], [5.174, 8.213, 16.077], [1.493, 3.051, 23.108], [6.514, 4.874, 19.747], [8.035, 1.304, 23.48], [0.022, 10.052, 21.723], [9.408, 8.301, 22.01], [3.976, 1.234, 19.867], [6.872, 0.424, 14.753], [0.02, 3.053, 21.721], [6.889, 5.045, 15.522], [2.493, 3.116, 15.287], [6.301, 2.813, 18.102], [2.745, 10.059, 21.525], [4.067, 8.405, 19.935], [1.494, 10.052, 23.111], [1.494, 6.55, 23.104], [6.745, 6.551, 23.112], [7.108, 5.55, 17.494], [2.651, 2.836, 19.465], [4.16, 8.304, 22.007], [2.73, 10.124, 19.457], [2.788, 8.304, 23.477], [1.384, -0.038, 15.307], [7.869, 6.442, 19.294], [7.297, 3.074, 15.505], [6.741, 3.051, 23.109], [9.487, 9.952, 18.056], [7.857, 3.261, 19.336], [6.407, 1.498, 16.486], [0.345, 1.303, 23.537], [5.075, 4.844, 16.076], [2.788, 4.801, 23.475], [9.408, 1.302, 22.009], [7.998, 9.885, 19.343], [5.597, 8.306, 23.537], [5.27, 3.051, 21.719], [1.413, 1.106, 19.607], [8.704, 1.352, 19.764], [10.029, 4.706, 15.337], [5.226, 8.667, 17.908], [2.746, 6.553, 21.521], [6.776, 8.156, 19.16], [5.272, 6.554, 21.722], [4.155, 1.301, 22.009], [0.347, 4.805, 23.534], [9.177, 4.84, 19.786], [7.996, 10.052, 21.526], [6.743, 10.052, 23.109], [9.406, 4.802, 22.01], [8.038, 8.302, 23.482], [5.186, 4.699, 18.103], [0.347, 8.299, 23.535], [2.853, 6.796, 19.4], [0.067, 8.23, 18.133], [4.341, 6.651, 18.05], [1.458, 8.477, 19.583], [0.678, 8.72, 16.196], [3.634, 4.79, 19.779], [7.994, 6.552, 21.526], [0.022, 6.551, 21.715], [5.596, 4.802, 23.534], [9.005, 3.126, 17.663], [2.954, 9.31, 14.855], [4.159, 4.802, 22.005], [5.594, 1.301, 23.535], [2.741, 3.048, 21.522], [2.787, 1.304, 23.485], [3.673, 3.182, 17.716], [7.992, 3.056, 21.525], [1.533, 6.566, 17.884], [5.274, 10.053, 21.716], [10.126, 7.091, 14.294], [7.344, 9.718, 12.517], [2.871, 7.58, 16.071], [4.578, 1.486, 15.955], [1.519, 4.438, 13.948], [6.543, 10.412, 17.876], [9.294, 6.787, 17.785], [9.328, 2.709, 14.975], [3.314, 9.277, 17.715], [6.658, 3.82, 11.526], [-0.099, 4.917, 17.497], [6.987, 1.998, 12.522], [5.081, 9.391, 14.144], [9.191, 8.232, 19.898], [1.079, 3.467, 18.53], [1.096, 0.586, 13.473], [1.69, 6.387, 14.862], [-0.065, 1.518, 18.057], [10.281, 1.158, 15.938], [0.035, 2.955, 13.179]]}, "run_times": ["melt and quench of 2 cells with the learned potential PET-MAD, 64 runs (164 atoms): 2,551 to 5,134 s each on 4 vCPUs (AMD EPYC, Intel Xeon).", "r²SCAN relaxation, 128 runs (164 atoms): 140 to 786 s each on 16 vCPUs (AMD EPYC, Intel Xeon).", "HSE06 single point, 4 runs (164 atoms): 558 to 772 s each on 16 vCPUs (AMD EPYC)."]}